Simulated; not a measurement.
{"formula": "KY(BH4)4", "space_group": "Cmcm", "property": "spin–orbit splittings at the band edges", "method": {"name": "r²SCAN with spin–orbit coupling", "program": "dft", "known_error": "In our tests on 11 semiconductors with no atom heavier than tellurium, r²SCAN's split-off energies were typically 5% under the measured ones (in Carrier and Wei, arXiv:cond-mat/0403409), while its gaps are usually too narrow, and its spin splittings have had only one test against measurement (Sakano et al., arXiv:1205.3005)."}, "notes": ["The bands, and so the gap, were made self-consistent with spin–orbit coupling, with no atom moved.", "The crystal has an inversion, which with time reversal keeps every level twofold, so no band's spins are split.", "Coordinates of k are in the reciprocal axes of the conventional cell.", "The remaining notes are on the crystal's structure and ground state.", "The gap in r²SCAN is typically 20 to 30% too narrow, by our tests."], "structure": {"cell": {"a": 8.332, "b": 12.536, "c": 9.647}, "sites": [["K", "4a", 0, 0, 0], ["Y", "4c", 0, 0.3638, 0.25], ["B", "8f", 0, 0.2552, 0.0373], ["B", "8g", 0.2403, 0.4817, 0.25], ["H", "8f", 0, 0.2055, 0.5686], ["H", "8f", 0, 0.3516, 0.013], ["H", "8g", 0.1456, 0.04, 0.25], ["H", "8g", 0.2206, 0.8868, 0.25], ["H", "16h", 0.1192, 0.2367, 0.11], ["H", "16h", 0.1561, 0.4971, 0.1473]], "relaxed_in": "r²SCAN", "starting_structure": "a calculated one from the Materials Project"}, "values": {"r²SCAN_gap_without_the_coupling_eV": 6.52, "r²SCAN_gap_with_the_coupling_eV": 6.51, "valence_top_at": "zone-boundary point k = (0, 1, 0)", "conduction_bottom_at": "zone-boundary point k = (0, 1, 0)", "valence_spin_splitting_meV": 0, "valence_spin_splitting_coefficient_α_eV_Å": 0, "conduction_spin_splitting_meV": 0, "conduction_spin_splitting_coefficient_α_eV_Å": 0}, "ground_state": {"method": "r²SCAN", "program": "dft", "energy_above_hull_meV_per_atom": 6, "magnetic_order": "none"}, "notes_on_the_results": {"notes": ["Without the coupling, neither edge is a threefold level that lies clear of the other bands, so no split-off energy is given."]}, "run_times": {"this_property": ["r²SCAN+SOC single point with band energies (44 atoms, 3×3×3 k-mesh, with a search for the band edges over many further k-points): 15 s on 16 vCPUs (AMD EPYC)."]}}